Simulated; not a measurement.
{"formula": "InSiTe", "space_group": "R-3m", "property": "point defect", "of": {"defect": "interstitial H"}, "method": {"name": "HSE06 supercell at one k-point, with the atoms held where r²SCAN+rVV10 left them after a search in PBEsol, and corrected for its size", "program": "VASP 6.6.1, with our DFT code for the band gap and the permittivities, and pydefect 0.10.1 for the correction", "known_error": "Hydrogen's levels were 0.09 eV from measured ones on average in eight semiconductors."}, "notes": ["Charges from +1 to −1 were calculated, in a supercell of 48 atoms whose images lie 10.9 Å apart. There, at one mean-value k-point, away from Γ, VASP relaxed 14 defect structures with PBEsol, and then, with r²SCAN+rVV10, the best at each charge that the defect held. A relaxation stops, often at its first step in the second functional, once it is predicted to gain under 4 meV more in the first or 8 meV in the second, and that gain is counted. One that runs out of steps may have up to 50 meV left. The size correction (after Kumagai and Oba) uses a static permittivity of 9.0 to 12.2 by axis.", "Only its likeliest places were calculated, so a lower one may have been missed. Only the nearest neighbours are listed, so longer bonds may be left out.", "The remaining notes are on the crystal's structure and ground state.", "Without spin–orbit coupling, a narrow gap in r²SCAN+rVV10 of a compound of Sb, Te, Hg or Tl can be too wide as well as too narrow.", "With spin–orbit coupling a gap in r²SCAN+rVV10 is usually too narrow, so it needn't be nearer the real one than the gap without."], "caution": "The crystal's structure or ground state is in some doubt; see the notes after the results.", "structure": {"cell": {"a": 4.104, "c": 36.788}, "sites": [["In", "6c", 0, 0, 0.2463], ["Si", "6c", 0, 0, 0.1761], ["Te", "6c", 0, 0, 0.3799]], "relaxed_in": "r²SCAN+rVV10", "starting_structure": "a guess, made by putting other elements into a structure that a learned potential had relaxed, and scaling its cell"}, "values": {"host_band_gap_eV": 0.9, "stable_charges": [1, -1], "transition_levels": [{"charges": "+1/-1", "above_valence_band_eV": 0.41, "below_conduction_band_eV": 0.49}]}, "ground_state": {"method": "r²SCAN+rVV10", "program": "our DFT code", "energy_above_hull_meV_per_atom": 100, "magnetic_order": "none"}, "notes_on_the_results": {"notes": ["VASP then ran HSE06 on three of the defect's structures and on the perfect cell, with the atoms held. Those are the states that were stable in r²SCAN or might become so, and the hybrid hasn't tested any other charge. The valence-band top is the perfect cell's highest level, moved by r²SCAN's step from its k-point to the true top, and the gap of 0.9 eV is HSE06's by our DFT code. These values leave out spin–orbit coupling, which narrows the ground state's gap by 0.11 eV.", "As the Fermi level rises through the gap, the defect's charge goes from +1 to −1. (+1/−1) lies 0.41 eV above the valence-band top and 0.49 eV below the conduction-band bottom. It takes more than one electron at once (negative U), and there the charge 0 lies 0.30 eV higher.", "Counting from the valence-band top, the study from r²SCAN+rVV10's energies, in the same gap, has (+1/−1) at 0.30 eV.", "At a charge of +1, it has 1 Si at 1.54 Å, and one In atom has moved 0.9 Å away from it. At a charge of −1, it has 1 Si at 1.59 Å.", "The remaining notes are on the crystal's structure and ground state.", "The crystal's relaxation moved far from the starting structure."]}, "run_times": {"this_property": ["Our DFT code, r²SCAN single point, 2 runs (6 atoms): 5 s (256 k-points) and 7 s (64 k-points) on 4 vCPUs (AMD EPYC).", "Our DFT code, r²SCAN single point with band energies, 2 runs (6 atoms, 128 k-points): 5 s (bands at 3 k-points) and 8 s (bands at 89 k-points) on 4 vCPUs (AMD EPYC).", "Our DFT code, HSE06 single point with band energies (6 atoms, 100 k-points, bands at 1 k-point): 41 s on 16 vCPUs (AMD EPYC).", "Our DFT code, r²SCAN single point with band energies (6 atoms, 98 k-points, bands at 4 k-points): 6 s on 4 vCPUs (AMD EPYC).", "Our DFT code, r²SCAN DFPT Γ-point phonons, permittivity and Born charges with their ground state (6 atoms, 256 k-points, further k-points of its own for the field's response): 70 s on 16 vCPUs (AMD EPYC).", "pydefect, finite-size charge corrections, 16 runs: 2 to 4 s each on 4 vCPUs, summing to 51 s.", "Its runs, timed or not, include those on the perfect crystal, and the semilocal search for the defect's structures."]}}